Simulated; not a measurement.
{"material": "amorphous Ge₃₂Te₆₀Se₈", "nominal_atomic_percent": {"Ge": 32.0, "Se": 8.0, "Te": 60.0}, "how_its_cells_were_made": "A learned potential (a NEP) cooled 6 melts of about 100 atoms (starting temperature 1200 K) at 0.7 K/ps, under 0.3 GPa, and another, PET-MAD, annealed them. VASP, in r²SCAN+rVV10 without spin, then relaxed each glass's atoms and volume at 0 K. The melts were cooled under a load, which was chosen to bring six trial glasses near their measured densities. So fast a quench leaves more disorder than a real glass has, and the composition may really crystallise or unmix.", "cells": 6, "density": {"method": "The volume that VASP's r²SCAN+rVV10 gave after the learned potential's quench.", "known_error": "It was about 4% under the measured density in 32 chalcogenide glasses and films.", "g_per_cm3": 5.31}, "thermal_conductivity": {"method": "Calculated by the harmonic theory of Allen and Feldman, in r²SCAN+rVV10 without spin, by our plane-wave PAW DFT code. That relaxed each cell's atoms again at its volume, to 0.003 eV/Å, and found its force constants by perturbation theory, at 300 eV and Γ. They were interpolated to 4×4×4 wavevectors, with the long-ranged forces of the Born charges. Those forces are left out in cells 1, 2, 3 and 6, where the filled and empty levels at that k-point, which may be a defect's, lie within 0.5 eV, and the levels there are smeared by 0.05 eV. A mode's diffusivity sums its couplings to the others by the heat flux, and we gave that sum's delta function a Gaussian's standard deviation of 0.29 to 0.3 meV, which is four spacings of the lower half of the modes. The modes have Bose–Einstein statistics, and the structure is frozen at every temperature. Anharmonicity, the long free paths of sound waves, any electrons' heat and a film's interfaces are left out.", "known_error": "It usually reads low, and it failed its check on changes. For about 35 chalcogenide glasses and films at room temperature, it gave a median of about 0.75 of the measured value, and 0.6 to 1.15 for eight in ten. Most bulk selenides read about 0.7, as did Ge₂Sb₂Te₅, the best-measured film, while one laboratory's films and two Te-rich glasses mostly read high. It followed the changes among bulk Ge–Ga–Se glasses, but among like tellurides it did worse than assuming none. Other temperatures are unchecked, and many such glasses soften or crystallise below 600 K.", "numerical_tests": "In tests on about ten chalcogenide cells, another k-point moved the value at 300 K by up to 4%, and the recommended 500 eV by about 1% at most. Leaving out the Born charges' forces lowered it by 2 to 6%. VASP's force constants, with our own sum, gave 7% more in one cell. Twice the atoms moved GeSe₂'s by −1 ± 3%.", "at_300_k_w_per_m_k": 0.133, "its_standard_error_over_the_cells": 0.003, "by_cell_at_300_k_w_per_m_k": {"1": 0.129, "2": 0.143, "3": 0.128, "4": 0.127, "5": 0.141, "6": 0.131}, "thermal_diffusivity_at_300_k_mm2_per_s": 0.11, "by_temperature_w_per_m_k": {"100 K": 0.125, "150 K": 0.13, "200 K": 0.132, "250 K": 0.133, "300 K": 0.133, "400 K": 0.134, "500 K": 0.134, "600 K": 0.134}}, "minimum_thermal_conductivity": {"method": "Cahill and Pohl's formula, for comparison, with the speeds of sound from Voigt's averages of VASP's r²SCAN+rVV10 elastic constants. For those a learned potential proposed how the ions follow a strain.", "known_error": "It reads high. For about 35 chalcogenides, the value at 300 K was a median 1.3 times the measured one, and 1.1 to 2.1 for eight in ten. Such cells' Young's moduli average about 14% under the measured ones, so the speeds are probably a little low.", "longitudinal_and_transverse_speeds_km_per_s": [2.34, 1.28], "at_300_k_w_per_m_k": 0.26, "at_high_temperature_w_per_m_k": 0.26}, "thermodynamics": {"method": "Our harmonic sums over the same r²SCAN+rVV10 modes of our DFT code, at constant volume.", "known_error": "They weren't checked against measurements. They leave out anharmonicity, expansion, the glass transition and the configurational entropy.", "heat_capacity_j_per_g_k": {"100 K": 0.183, "150 K": 0.208, "200 K": 0.219, "250 K": 0.224, "300 K": 0.227, "400 K": 0.231, "500 K": 0.232, "600 K": 0.233}, "vibrational_entropy_at_300_k_j_per_k_and_mole_of_atoms": 46.3, "zero_point_energy_mev_per_atom": 21.1}, "vibrations": {"method": "Our sums over the same harmonic r²SCAN+rVV10 modes and Allen–Feldman diffusivities of our DFT code, with the cells pooled. A participation ratio is 1 where all atoms share a mode's energy equally.", "known_error": "They weren't checked against measurements. In four cells of various glasses, VASP's wavenumbers agreed within about 5 cm⁻¹ (root mean square). So small a cell describes the lowest band poorly, and overstates a localised mode's participation ratio.", "columns": ["per cent of the modes", "their mean diffusivity in mm²/s", "per cent of the conductivity at 300 K", "their mean participation ratio at Γ", "per cent of the infrared intensity at Γ, by the Born charges of cells 4 and 5"], "by_wavenumber_per_cm": {"0 to 20": [2.9, 0.454, 12.3, 0.3, 0.7], "20 to 40": [11.0, 0.268, 27.7, 0.43, 3.4], "40 to 60": [14.8, 0.185, 25.6, 0.45, 5.7], "60 to 80": [15.3, 0.134, 19.0, 0.45, 8.8], "80 to 100": [10.1, 0.082, 7.6, 0.34, 9.9], "100 to 120": [5.2, 0.031, 1.5, 0.15, 8.5], "120 to 140": [6.7, 0.028, 1.7, 0.17, 8.3], "140 to 160": [6.2, 0.022, 1.2, 0.13, 5.7], "160 to 180": [5.7, 0.016, 0.8, 0.09, 8.0], "180 to 200": [5.0, 0.01, 0.5, 0.07, 6.2], "200 to 220": [6.3, 0.017, 0.9, 0.09, 14.1], "220 to 240": [5.9, 0.016, 0.8, 0.08, 11.7], "240 to 260": [3.0, 0.009, 0.2, 0.06, 6.2], "260 to 280": [1.6, 0.003, 0.0, 0.04, 2.2], "280 to 300": [0.3, 0.002, 0.0, 0.03, 0.6]}}, "run_times": ["r²SCAN+rVV10 relaxation, perturbation theory and Allen–Feldman sums in our DFT code, 4 runs (100 atoms): 2,700 to 3,085 s each on 16 vCPUs (AMD EPYC).", "r²SCAN+rVV10 relaxation, perturbation theory with a field and Allen–Feldman sums in our DFT code, 2 runs (100 atoms): 2,841 to 3,328 s each on 16 vCPUs (AMD EPYC)."]}